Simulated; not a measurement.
{"formula": "KLuW2O8", "space_group": "C2/c", "property": "the optical frequencies, with the atoms that move in each", "method": {"name": "lattice dynamics at Γ, starting from the crystal as relaxed in BLYP", "program": "our DFT code", "run_in": "BLYP", "as_run": ["Our DFT code calculated the vibrations at Γ by perturbation theory in BLYP, for the relaxed crystal."], "in_general": "The harmonic frequencies at the zone centre of the primitive cell are calculated in the ground state's own method and magnetic order, for a metal or an insulator. They leave out the longitudinal shift, anharmonicity and the rest of the zone, so they can't show that a crystal is stable. Against 15 or more crystals' measurements, r²SCAN's and HSE06's highest frequency was typically 2 or 3% off, more if soft. Our DFT code gives the force constants, or VASP the forces on displaced atoms, from which our own scripts take them. The scripts impose the crystal's symmetry and the acoustic sum rule, and find the modes."}, "notes": ["Our DFT code calculated the vibrations at Γ by perturbation theory in BLYP, for the relaxed crystal."], "values": {"lowest_optical_vibration_at_Γ_in_cm⁻¹": 52, "highest_vibration_at_Γ_without_the_longitudinal_shift_in_cm⁻¹": 891}, "structure": {"cell": {"a": 11.096, "b": 10.464, "c": 7.694, "beta": 131.71}, "sites": [["K", "4e", 0, 0.2051, 0.25], ["Lu", "4e", 0, 0.7761, 0.25], ["W", "8f", 0.1967, 0.4965, 0.2332], ["O", "8f", 0.0152, 0.3906, 0.9576], ["O", "8f", 0.1392, 0.0966, 0.701], ["O", "8f", 0.1916, 0.4255, 0.4419], ["O", "8f", 0.2051, 0.1476, 0.1139]], "relaxed_in": "BLYP", "starting_structure": "a measured one from the Crystallography Open Database"}, "notes_on_the_results": {"notes": ["Optical vibrations at Γ in cm⁻¹, each with the element that has the largest share of its kinetic energy: 52 (50% Lu), 81 (75% W), 84 (52% Lu), 94 (39% K), 96 (44% W), 98 (72% K), 101 (55% W), 104 (51% Lu), 104 (54% K), 108 (48% O), 110 (51% W), 117 (47% K), 119 (85% K), 128 (43% K), 136 (59% W), 139 (62% K), 140 (51% K), 156 (65% W), 161 (53% O), 166 (43% O), 171 (57% O), 184 (71% O), 197 (56% O), 203 (56% W), 214 (96% O), 217 (91% O), 224 (96% O), 233 (57% O), 259 (85% O), 264 (75% O), 270 (97% O), 275 (90% O), 278 (94% O), 280 (98% O), 294 (97% O), 303 (88% O), 304 (95% O), 320 (95% O), 325 (93% O), 332 (93% O), 341 (82% O), 348 (93% O), 354 (93% O), 374 (94% O), 385 (88% O), 398 (95% O), 401 (96% O), 408 (97% O), 416 (97% O), 427 (99% O), 432 (87% O), 489 (100% O), 489 (100% O), 538 (92% O), 552 (93% O), 601 (98% O), 608 (98% O), 701 (95% O), 704 (93% O), 725 (95% O), 738 (92% O), 741 (91% O), 743 (92% O), 761 (91% O), 796 (93% O), 830 (99% O), 865 (97% O), 873 (98% O), 891 (97% O). In a polar crystal these are the transverse frequencies.", "Each element's frequency in cm⁻¹, if one of its atoms moved in every primitive cell, all in step, with the other atoms held, as a root mean square over sites and directions: K 119, Lu 127, W 255 and O 490. The root mean square of all the frequencies at Γ, with the three acoustic ones as zero, is 417 cm⁻¹."]}, "run_times": {"this_calculation": ["Our DFT code, BLYP DFPT Γ-point phonons with their ground state (24 atoms, 3×3×3 k-mesh): 26 s on 16 vCPUs (AMD EPYC)."]}}